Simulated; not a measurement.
{"step": "SiHBr3* → SiBr3* + H*", "face": "TiSi(210)", "about": "Part of a network of reactions for the thermal atomic layer deposition of TiSi on itself. The slab was cut from the crystal at rev-vdW-DF2's lattice (a = 6.520, b = 3.632, c = 4.994 Å), and is 8.2 Å thick, with its lowest 56% of atoms held and Si outermost. In rev-vdW-DF2 it had the lowest surface energy of 38 endings of 9 low-index faces that aren't polar, each in its smallest cell, at chemical potentials midway between those of the film's equilibria with its two neighbouring solids. In rev-vdW-DF2's tests of this slab with Cl, CO and an adatom, a finer k-mesh than the energies' moved an energy of adsorption by up to 0.005 eV (0.3%), a wider cell (where the site was the same) by 0.006 eV (0.4%), and more held layers by 0.03 eV (1.6%), where the percentages are of those energies' mean size.", "method": "Plane-wave PAW DFT in our DFT code. rev-vdW-DF2 made the structures and vibrations, from starts that learned potentials proposed, and r²SCAN+rVV10, optB88-vdW and RPBE are single points on those structures. optB88-vdW is close kin to rev-vdW-DF2, so their agreement shows little, and RPBE has no dispersion, so it binds large fragments too weakly. A star marks what is adsorbed. Each fragment is alone in its cell on a clean face, where a film that grows is crowded and rough. Energies are electronic, with no zero-point energy unless they say so. The slab is Ti32Si32, with its lowest 36 atoms held, in a cell of 0.97 nm² by 25 Å, with a dipole correction. Its k-mesh is 2×2 shifted for structures and 3×3 shifted for energies, which are extrapolated from a Gaussian smearing of 0.2 eV. Each energy had a search for lower electronic states. rev-vdW-DF2's also tested for a magnet, and the other methods have spin only where it found one. Wavenumbers are with the slab held still, so by the reduced mass the stretch of a bond to one of its atoms is too low, by up to about half where that atom is much the lighter. Reactants and products are each at their lowest found, and apart, from runs that aren't among those timed here. For a metal complex that any cycle doses, a whole silane, H2, O2, O3 and N2O, that is only among the forms in which it lands from the gas. Free molecules and solids were relaxed in rev-vdW-DF2 too, in cells and meshes of their own, and each method has one cutoff for them and the slab. Atoms count as bonded within 1.22 times the sum of their covalent radii plus 0.1 Å, and hollows of different stacking aren't told apart.", "search": "The learned potential PET-MAD began 18 scans and 40 guesses with the bonds half made, and refined the lowest, which it also tried at 24 other places. Another learned potential climbed from 32 copies of the lowest tops. DFT tried 2 of the lowest paths, and a lower one may exist. Moves between sites and conformers are taken to be faster than the step. One calculator jumped between all these structures, which is the likely cause of any warning on its trajectory's energy.", "known_errors": ["Against 15 barriers of small molecules on Ru, Rh, Ir and NiAl, derived from measurements (three are those of functionals that match molecular beams, one of them RPBE), the mean absolute error was 0.41 eV (46% of the mean size) in rev-vdW-DF2, 0.50 (55%) in r²SCAN+rVV10, 0.35 (39%) in optB88-vdW and 0.16 (18%) in RPBE. On average rev-vdW-DF2 put the 7 from the gas 0.56 eV (77%) too low, the 5 splittings on the surface 0.29 eV (31%) too low and the 3 recombinations 0.28 eV (22%) too high. In rev-vdW-DF2, 29 differences between them of over 0.2 eV (0.87 on average) were 58% off, and 86% had the right sign. So rev-vdW-DF2 missed our pass mark (0.2 eV and 25%, with differences under 50% off and 85% right in sign). RPBE met it. Trends between faces are barely tested. No measured case had a halogen, a precursor or a large ligand, or was on Mo or a silicide.", "A random 162 steps were searched again on PET-MAD alone, about three times as hard and from another seed. In rev-vdW-DF2 its top was over 0.1 eV lower (about 14% of a typical barrier) in 24, and that much higher in 11. Only 10 of the lower ones were converged saddles that lead to the products, and those were at most 0.5 eV lower.", "As a test of the program alone, VASP made r²SCAN+rVV10 single points on the same structures for 1099 steps of smaller fragments without spin. Its barriers differed from our DFT code's by a mean 0.004 eV (0.6% of their mean size), and by at most 0.03."], "outcome": "The top is a saddle that was converged on DFT's forces, with a negative curvature along its mode. DFT relaxations from its two sides gave the structures before and after it. Those could stop at 0.05 eV/Å, so either may be a shelf and no true minimum.", "top_above_the_reactants_eV": {"rev-vdW-DF2": 0.01, "r²SCAN+rVV10": 0.01, "optB88-vdW": 0.01, "RPBE": 0.02, "range": "0.01 eV, of values near zero (0.00 eV without RPBE)"}, "top_above_the_free_molecule_eV": {"rev-vdW-DF2": -1.79, "r²SCAN+rVV10": -1.72, "optB88-vdW": -1.74, "RPBE": -0.44, "range": "1.35 eV, 95% of their mean size (0.07 eV without RPBE)", "signs": "agree"}, "reaction_energy_eV": {"rev-vdW-DF2": -0.4, "r²SCAN+rVV10": -0.35, "optB88-vdW": -0.43, "RPBE": -0.38, "range": "0.08 eV, 21% of their mean size (0.08 eV without RPBE)", "signs": "agree"}, "rates": {"about": "By transition-state theory, at kT/h over the highest in free energy of the top and the two sides, with no tunnelling, diffusion or count of equivalent paths. Where two fragments meet, a constant is per site, and is to be multiplied by both coverages. The adsorbate's atoms vibrate harmonically on a rigid slab, with imaginary modes and those under 50 cm⁻¹ raised to that, which understates the entropy of what is loosely bound.", "°C": [200, 300, 400], "forward": {"rev-vdW-DF2_zero_point_change_to_the_top_eV": -0.04, "rev-vdW-DF2_prefactor_over_the_top_at_300_°C_per_s": "2.7e+12", "log10_rate_constant_per_s": {"rev-vdW-DF2": [12.7, 12.7, 12.7], "r²SCAN+rVV10": [12.7, 12.7, 12.7], "optB88-vdW": [12.7, 12.7, 12.7], "RPBE": [12.6, 12.6, 12.6], "range": [0.1, 0.1, 0.1], "range_without_RPBE": [0.0, 0.0, 0.0]}}, "backward": {"rev-vdW-DF2_zero_point_change_to_the_top_eV": -0.02, "rev-vdW-DF2_prefactor_over_the_top_at_300_°C_per_s": "2.4e+12", "log10_rate_constant_per_s": {"rev-vdW-DF2": [8.2, 9.0, 9.5], "r²SCAN+rVV10": [8.7, 9.4, 9.8], "optB88-vdW": [7.9, 8.7, 9.3], "RPBE": [8.4, 9.1, 9.6], "range": [0.8, 0.7, 0.5], "range_without_RPBE": [0.8, 0.7, 0.5]}}, "from_the_gas": {"about": "Of an ideal gas that is trapped at every collision, and then either leaves or takes this step, on 15 sites a nm².", "collisions_per_site_and_s_at_10_Pa": [4900.0, 4500.0, 4100.0], "log10_chance_per_collision": {"rev-vdW-DF2": [0.0, 0.0, 0.0], "r²SCAN+rVV10": [0.0, 0.0, 0.0], "optB88-vdW": [0.0, 0.0, 0.0], "RPBE": [-0.2, -0.7, -1.1], "range": [0.2, 0.7, 1.1], "range_without_RPBE": [0.0, 0.0, 0.0]}}}, "in_rev-vdW-DF2": {"apart": {"SiHBr3*": "Br to 1 Ti (×2); Si to 1 Si and 2 Ti; H to 1 Ti", "SiBr3*": "Br to 1 Ti (×2); Si to 1 Ti", "H*": "H to 1 Si and 2 Ti"}, "along_the_path": {"before": {"eV_against_the_top_on_the_structures_mesh": -0.01, "parting_Si2–H3_Å": 1.67, "bonded": "Br to 1 Ti (×2); Si to 1 Si and 2 Ti; H to 1 Ti"}, "top": {"eV_against_the_top_on_the_structures_mesh": 0.0, "parting_Si2–H3_Å": 1.78, "bonded": "Br to 1 Ti (×2); Si to 1 Si and 2 Ti; H to 1 Ti"}, "after": {"eV_against_the_top_on_the_structures_mesh": -0.1, "parting_Si2–H3_Å": 2.21, "bonded": "Br to 1 Ti (×2); Si to 1 Ti; H to 1 Si and 2 Ti"}}, "at_the_top": {"bonds_to_the_slab_Å": {"Br1–Ti(s)": [2.72], "Si2–Ti(s)": [2.49, 3.13], "Si2–Si(s)": [2.88], "H3–Ti(s)": [1.83], "Br4–Ti(s)": [2.69]}, "own_bonds_Å": {"Br1–Si2": 2.47, "Si2–H3": 1.78, "Si2–Br4": 2.44, "Si2–Br5": 2.27}, "bader_charge_e": -0.95, "bader_charges_e": {"Br1": -0.57, "Si2": 1.27, "H3": -0.45, "Br4": -0.56, "Br5": -0.63}, "work_function_eV": {"clean": 4.59, "with_it": 4.96}, "d_band_centre_of_the_bonded_atoms_when_clean_eV": 1.03, "largest_move_of_a_slab_atom_Å": 0.17, "wavenumbers_cm-1": "40i 37 49 68 92 98 100 116 135 231 256 308 393 788 1388", "structure_Å": "Br1 0.00 0.00 2.30; Si2 2.15 -1.00 1.60; H3 2.23 0.56 0.76; Br4 1.66 -3.26 2.40; Br5 3.53 -0.36 3.29; Ti(s) -0.40 0.89 -0.24; Ti(s) 2.50 -0.40 -0.79; Ti(s) 1.90 -3.50 -0.27; Si(s) 4.14 -2.28 -0.04"}}, "doubts": ["Some of these results are doubtful; see the notes after them."], "notes_on_the_results": {"doubts": ["On PET-MAD the molecule broke as it landed in 31 of 112 tries, so it probably also has a faster way to split than this one."]}, "run_times": ["a search for a fragment's poses with the learned potential PET-MAD (69 atoms): 528 s on 16 vCPUs (AMD EPYC).", "a search for a step's saddles with the learned potential PET-MAD (69 atoms): 445 s on 16 vCPUs (AMD EPYC).", "rev-vdW-DF2 search for a saddle and its ends in our DFT code, with the learned potential PET-MAD choosing the steps (69 atoms): 471 s on 16 vCPUs (Intel Xeon).", "rev-vdW-DF2 relaxation of a slab in our DFT code (64 atoms): 52 s on 16 vCPUs (Intel Xeon).", "rev-vdW-DF2 single point on a slab in our DFT code, with a search for lower electronic states, 3 runs (64 to 69 atoms): 60 to 522 s each on 16 vCPUs (AMD EPYC, Intel Xeon).", "r²SCAN+rVV10 single point on a slab in our DFT code, with a search for lower electronic states, 2 runs (64 to 69 atoms): 159 to 346 s each on 16 vCPUs (Intel Xeon).", "optB88-vdW single point on a slab in our DFT code, with a search for lower electronic states, 2 runs (64 to 69 atoms): 72 to 95 s each on 16 vCPUs (Intel Xeon).", "RPBE single point on a slab in our DFT code, with a search for lower electronic states, 2 runs (64 to 69 atoms): 28 to 32 s each on 16 vCPUs (AMD EPYC, Intel Xeon).", "searches for saddles and their ends with a learned potential, and not DFT (69 atoms): 17 s on one shared H100.", "rev-vdW-DF2 force constants of an adsorbate by finite differences in our DFT code (69 atoms): 385 s on 16 vCPUs (Intel Xeon)."]}